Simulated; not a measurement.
{"formula": "Ag3OsBr2Cl6", "space_group": "C2/m", "property": "Bader charges", "method": {"name": "r²SCAN+rVV10, with Bader's analysis of the density", "program": "our DFT code", "known_error": "In our tests on over 100 crystals, our DFT code's and VASP's mean charges of an element differed by 0.01 e in the median, and by about 0.3 e at most, in perchlorates, where our DFT code's match a calculation with all the electrons."}, "notes": ["A Bader charge is not an oxidation state: in a salt it's usually smaller, and in an alloy it also counts how the atoms share the space.", "Our own script averages the atoms' charges, and gives any maximum of the density on a bond between two like atoms of a non-metal or metalloid to those atoms.", "The values leave out spin–orbit coupling.", "The remaining notes are on the crystal's structure and ground state.", "Without a U, the gap in r²SCAN+rVV10 of a compound with moments on an open d shell can be several times too narrow.", "The magnetic orders were compared without spin–orbit coupling, which is strong on Os, and can change which is lowest.", "r²SCAN+rVV10 can choose the wrong magnetic order, or give one to a crystal that really has none."], "structure": {"cell": {"a": 14.041, "b": 7.203, "c": 5.707, "beta": 93.93}, "sites": [["Ag", "2a", 0, 0, 0], ["Ag", "4f", 0.25, 0.25, 0.5], ["Os", "2d", 0, 0.5, 0.5], ["Br", "4i", 0.1817, 0, 0.1974], ["Cl", "4i", 0.3739, 0, 0.7418], ["Cl", "8j", 0.0773, 0.2708, 0.7259]], "relaxed_in": "r²SCAN+rVV10", "starting_structure": "a calculated one from the Alexandria database"}, "values": {"mean_charges_e": {"Ag": 0.62, "Os": 1.58, "Br": -0.41, "Cl": -0.44}, "mean_basin_volumes_Å3": {"Ag": 19.6, "Os": 13.4, "Br": 32.5, "Cl": 25.1}}, "ground_state": {"method": "r²SCAN+rVV10", "program": "our DFT code", "energy_above_hull_meV_per_atom": 6, "magnetic_order": "antiferromagnetic"}, "run_times": {"this_property": ["Our DFT code, r²SCAN+rVV10 single point with Bader charges (24 atoms, 180 k-points, spin-polarised): 2.1 min on 16 vCPUs (Intel Xeon)."]}}